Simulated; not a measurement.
{"formula": "La2Cu2O2TeS", "space_group": "P4mm", "property": "electric field gradients and quadrupole couplings", "method": {"name": "r²SCAN", "program": "dft", "known_error": "In our tests on 74 crystals, 83 quadrupole couplings of various elements lay typically 10% from the measured ones, and within 25% four times in five, though small ones can be far off."}, "notes": ["The gradients are for atoms at rest. Vzz is the tensor's principal value of largest size. A coupling is the size of eQVzz/h, for the isotope's tabulated quadrupole moment Q (Stone, IAEA, INDC(NDS)-0833, 2021). A site's number counts its element's sites in the structure's order.", "Spin–orbit coupling is left out, which can move the gradients at and beside Te. In our tests it moved some heavy elements' by next to nothing, and Bi's in Bi₂Se₃ by over half.", "The remaining notes are on the crystal's structure and ground state.", "r²SCAN puts Cu's and Ag's filled d levels too high, so such a compound's gap is typically 0.6 to 1.1 eV too narrow, and can close.", "With spin–orbit coupling a gap in r²SCAN is usually too narrow, so it needn't be nearer the real one than the gap without."], "caution": "Some of these results are doubtful; see the notes after them.", "values": {"sites": {"La1": {"Vzz_1e21_V_per_m2": 7.44, "asymmetry": 0.0, "isotope": "139La", "quadrupole_coupling_size_MHz": 37.0, "highest_NQR_line_MHz": 7.94}, "La2": {"Vzz_1e21_V_per_m2": 8.08, "asymmetry": 0.0, "isotope": "139La", "quadrupole_coupling_size_MHz": 40.3, "highest_NQR_line_MHz": 8.63}, "Cu": {"Vzz_1e21_V_per_m2": -1.35, "asymmetry": 0.85, "Vzz_axis": "at right angles to c", "isotope": "63Cu", "quadrupole_coupling_size_MHz": 7.17, "highest_NQR_line_MHz": 4.0}, "O": {"Vzz_1e21_V_per_m2": 0.64, "asymmetry": 0.76, "isotope": "17O", "quadrupole_coupling_size_MHz": 0.398, "highest_NQR_line_MHz": 0.11}, "Te": {"Vzz_1e21_V_per_m2": 11.4, "asymmetry": 0.0}, "S": {"Vzz_1e21_V_per_m2": -3.61, "asymmetry": 0.0, "isotope": "33S", "quadrupole_coupling_size_MHz": 6.06, "highest_NQR_line_MHz": 3.03}}}, "structure": {"cell": {"a": 4.075, "c": 9.011}, "sites": [["La", "1a", 0, 0, 0], ["La", "1b", 0.5, 0.5, 0.2725], ["Cu", "2c", 0.5, 0, 0.6798], ["O", "2c", 0.5, 0, 0.1371], ["Te", "1a", 0, 0, 0.488], ["S", "1b", 0.5, 0.5, 0.8194]], "relaxed_in": "r²SCAN", "starting_structure": "a calculated one from the Open Quantum Materials Database"}, "ground_state": {"method": "r²SCAN", "program": "dft", "energy_above_hull_meV_per_atom": 25, "magnetic_order": "none"}, "notes_on_the_results": {"notes": ["By Löwdin's projections, Cu's d orbitals hold 9.83 electrons, and dxy + dx²−y² − (dxz + dyz)/2 − dz² is +0.01, with z along the axis of Vzz. These counts move charge from anions to cations, so they compare only between sites with like neighbours, and to about 0.03 electron. A positive imbalance makes Vzz more positive, but uneven p orbitals, which aren't counted, often outweigh it.", "Where the asymmetry is near 1, Vzz's sign and axis say little."]}, "run_times": {"this_property": ["r²SCAN single point with electric field gradients (8 atoms, 256 k-points): 12 s on 4 vCPUs (AMD EPYC).", "r²SCAN single point (8 atoms, 256 k-points): 21 s on 4 vCPUs (AMD EPYC).", "Together these used 2.2 vCPU-minutes."]}}